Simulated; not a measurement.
{"formula": "Ca2HfMoO6", "space_group": "P2_1/c", "property": "band gap and magnetic moments under pressure", "method": {"name": "r²SCAN+U (U = 2.7 eV on Mo), from cells of slightly less and more volume with the shape and atoms relaxed, at 0 K", "program": "dft", "known_error": "In our tests of r²SCAN on nine mostly stiff crystals without moments, the gap's dE/d ln V was on average 1.0 eV from the measured one and its dE/dP 7 meV per GPa, though a soft crystal's error per GPa can be many times that, and those tests say nothing of a magnet's slopes."}, "notes": ["The slopes leave out spin–orbit coupling, which can change them.", "The remaining notes are on the crystal's structure and ground state.", "The gap in r²SCAN+U may be too narrow, but a U on Mo or W can also open a gap in a crystal that is really a metal.", "r²SCAN+U can choose the wrong magnetic order, or give one to a crystal that really has none."], "caution": "Some of these results are doubtful; see the notes after them.", "structure": {"cell": {"a": 5.532, "b": 5.695, "c": 9.623, "beta": 125.35}, "sites": [["Ca", "4e", 0.2651, 0.0512, 0.7493], ["Hf", "2a", 0, 0, 0], ["Mo", "2d", 0.5, 0, 0.5], ["O", "4e", 0.1538, 0.0337, 0.2541], ["O", "4e", 0.2551, 0.7063, 0.0563], ["O", "4e", 0.3553, 0.2087, 0.0521]], "relaxed_in": "r²SCAN+U (U = 2.7 eV on Mo)", "starting_structure": "a calculated one from the Alexandria database"}, "values": {"gap_slope_with_pressure_meV_per_GPa": 0.1, "gap_slope_with_log_volume_eV": -0.01, "least_direct_gap_slope_with_log_volume_eV": -0.05, "log_moment_slope_with_log_volume": 0.19, "hydrostatic_bulk_modulus_GPa": 174}, "ground_state": {"method": "r²SCAN+U", "program": "dft", "energy_above_hull_meV_per_atom": 10, "band_gap_eV": 1.54, "band_gap_with_spin_orbit_eV": 1.52, "magnetic_order": "antiferromagnetic"}, "notes_on_the_results": {"notes": ["With 2% less and more volume (steps of 0.02 in ln V), and the shape and atoms relaxed, in the same magnetic order, the pressure changes by +3.61 and −3.33 GPa, which is a bulk modulus of 174 GPa. Each 1% of volume changes a by 0.37%, b by 0.28% and c by 0.37%, and the angles too.", "The r²SCAN+U gap changes by +1 meV when squeezed and by 0 meV when stretched, so dE/d ln V is −0.01 eV and dE/dP is 0.1 meV per GPa.", "The least direct gap changes by +1 meV when squeezed and by −1 meV when stretched, so its dE/d ln V is −0.05 eV and its dE/dP is 0.3 meV per GPa.", "The integral of the spin density's size, which is 0.21 μB per atom, changes by −0.39% when squeezed and by +0.39% when stretched, so d ln m/d ln V is 0.19.", "A slope of under 1 eV in the volume is within the method's error, so even its sign is unsure."]}, "run_times": {"this_property": ["r²SCAN+U relaxation in a fixed cell, 7 runs (40 atoms, 90 k-points, spin-polarised): from 2.4 min (2 steps) to 5.0 min (6 steps) on 16 vCPUs (AMD EPYC), summing to 28 min.", "r²SCAN+U single point with band energies, 3 runs (40 atoms, 90 k-points, bands at 41 k-points, spin-polarised): 2.1 to 2.2 min each on 16 vCPUs (AMD EPYC), summing to 6.5 min.", "Together these used 9.3 vCPU-hours."]}}